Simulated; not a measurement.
{"formula": "RbCeZnS3", "space_group": "Cmcm", "property": "orbital make-up of the electronic states", "method": {"name": "r²SCAN+rVV10, with Löwdin's projections of the states", "program": "our DFT code", "known_error": "In our tests on 61 crystals, our DFT code and VASP agreed within 0.05 eV on a centre and 1 point on a share nine times in ten, but another choice of orbitals often changes a share by 10 to 60% of itself, and typically moves a centre by 0.1 eV, or by 0.3 for an early metal's d and 0.7 for a metal's p."}, "notes": ["Our DFT code projects the states on free atoms' orbitals, made orthogonal by Löwdin's method, and our own script averages over energy, so counts and shares are approximate.", "A shell's centre is the mean energy of the middle 80% of its filled states, over all its element's atoms, and its marks are the means around their 10% and 90% points. Its count includes its share of the bonds, so a formally empty shell has one too.", "In our tests against measurement (in arXiv:1505.05245 and arXiv:2007.11150), r²SCAN put the d states of Zn and Cd 1.6 to 3.2 eV too high.", "Energies are from the valence-band top, and states are counted down to −12 eV, or −17 for Rb 4p, Ce 5d, Zn 3d and S 3p. A shell may have gaps between its marks, so its centre is a mean and needn't be a level. Weight in a distant band can pull a mark far out, and the centre too.", "The shares of the highest filled and the lowest empty state are means over any states that are degenerate with them. Those within 0.3 eV can differ, since a flatter band nearby can outweigh that state.", "The rest of the states lies in shells that aren't named, such as most elements' outer s, or in no orbital, as between the atoms. Most metals' empty p shells aren't projected on, so their neighbours' counts and shares take in part of that weight.", "The d shell of Ce is wide enough to take in part of the neighbours' states, so its weight in the filled states can be too high.", "These states are calculated without spin–orbit coupling, which would split Ce 4f and Rb 4p.", "The remaining notes are on the crystal's structure and ground state.", "r²SCAN leaves the 4f electron of trivalent Ce at the Fermi level, which can make an insulator a metal. A partly filled 4f shell has several states in r²SCAN, and a calculation can end in one that is up to 0.1 eV per atom above the lowest.", "r²SCAN+rVV10 can choose the wrong magnetic order, or give one to a crystal that really has none."], "caution": "The crystal's structure or ground state is in some doubt; see the notes after the results.", "structure": {"cell": {"a": 4.12, "b": 14.358, "c": 10.957}, "sites": [["Rb", "4c", 0, 0.259, 0.25], ["Ce", "4a", 0, 0, 0], ["Zn", "4c", 0, 0.5397, 0.25], ["S", "4c", 0, 0.9439, 0.25], ["S", "8f", 0, 0.3755, 0.572]], "relaxed_in": "r²SCAN+rVV10", "starting_structure": "a calculated one from the Open Quantum Materials Database"}, "values": {"filled_shells": {"Rb 4p": {"electrons_per_atom": 6.0, "centre_eV": -11.75, "lower_mark_eV": -12.0, "upper_mark_eV": -11.7}, "Ce 5d": {"electrons_per_atom": 1.8, "centre_eV": null, "lower_mark_eV": null, "upper_mark_eV": -2.9}, "Ce 4f": {"electrons_per_atom": 1.3, "centre_eV": -0.35, "lower_mark_eV": -2.6, "upper_mark_eV": 0.0}, "Zn 3d": {"electrons_per_atom": 10.0, "centre_eV": -7.89, "lower_mark_eV": -8.0, "upper_mark_eV": -7.6}, "S 3p": {"electrons_per_atom": 4.9, "centre_eV": -3.35, "lower_mark_eV": -5.3, "upper_mark_eV": -2.3}}, "shares_within_0.3_eV_of_the_valence_band_top_percent": {"Ce 4f": 99, "the rest": 1}, "shares_within_0.3_eV_of_the_conduction_band_bottom_percent": {"Ce 4f": 88, "Ce 5d": 4, "S 3p": 3, "the rest": 4}, "shares_of_the_highest_filled_state_percent": {"Ce 4f": 99}, "shares_of_the_lowest_empty_state_percent": {"Ce 4f": 86, "Ce 5d": 9, "S 3p": 2, "the rest": 3}}, "ground_state": {"method": "r²SCAN+rVV10", "program": "our DFT code", "energy_above_hull_meV_per_atom": 20, "magnetic_order": "antiferromagnetic", "kind_of_order_is_decided_in_this_method": false}, "notes_on_the_results": {"notes": ["Part of Ce 5d lies far down, among the s bands, which pull its lower mark down to −13.3 eV, and can pull its centre too, which comes out at −5.00 eV, so neither is given as a value.", "The highest energy at which Rb 4p holds most of the states is −11.60 eV, and the next band begins 3.50 eV above that.", "The remaining notes are on the crystal's structure and ground state.", "The magnetic order is undecided, since the lowest states are too close to rank with confidence.", "The gap depends on the order: in r²SCAN+rVV10 and on the same k-points, another state, with a net moment of 1.0 μB per formula unit, has a gap that is 0.13 eV narrower.", "Beside the open 4f shell of trivalent Ce, the gap in r²SCAN+rVV10 usually opens at the 4f levels, and one of this size was typically a third of HSE06's in our tests."]}, "run_times": {"this_property": ["Our DFT code, r²SCAN+rVV10 single point with density of states (24 atoms, 48 k-points, 280-point k-mesh for the density of states, spin-polarised): 2.1 min on 16 vCPUs (Intel Xeon)."]}}